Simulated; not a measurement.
{"material": "amorphous Ca₀.₈Ti₀.₂O₁.₂ on 4H-SiC", "family": "amorphous insulators on GaN and silicon carbide", "design": {"channel": "4H-SiC", "host": "Ca", "guest": "Ti", "share": 0.2, "nitrogen": 0}, "what": "one periodic stack of amorphous Ca₀.₈Ti₀.₂O₁.₂ and 4H-SiC(0001), with two interfaces", "formula": "Ca36Ti9C120H24O66Si120", "method": "Quenched from the melt with the learned potential PET-MAD, and partly relaxed in r²SCAN with the channel's inner planes held. The barriers use this stack's line-up, HSE06 edges for the channel, and dielectric-dependent PBE0 edges for the vibrating glass. The channel is two mirrored halves, whose backs are capped with hydrogen and face each other across a gap.", "check_against_measurements": {"summary": "Barriers for holes were compared with 18 photoemission values from three groups, mostly of simple oxides on GaN. A change of insulator within one group's values was 0.63 eV off, against 1.03 eV for predicting no change, but among the metal oxides alone it was hardly better than predicting no change. Barriers for electrons failed the same check (1.6 eV off, no better than no change), and oxynitrides, the interface's own dipole and the other properties are unchecked.", "properties": {"barrier for holes": {"bar": "missed, with an error in a change of 0.63 eV, where 0.5 was allowed and predicting no change gives 1.03", "least_change_taken_as_resolved": "0.65 eV"}}, "failed": {"barrier for electrons": "an error in a change of 1.63 eV, against a bar of 0.50 and 1.60 for predicting no change"}}, "known_limit": "Against 12 measured cases on GaN and SiC, ten of this method's conduction edges were within about 0.8 eV, as often high as low. MgO's was about 3 eV too low, and that of an oxide of Al and Ti 1.5 eV too high. So a change in the barrier for electrons between insulators was no better than predicting none.", "caveats": ["By our own rule, a cell is partly crystallised if its cations' strongest Bragg peak is over half a perfect crystal's. Glassy ones have 0.15 to 0.4 of it, and some lie between.", "The hybrid's gaps of these glasses can miss those of real films by about 2 eV either way. Silica's is 9.9 eV against a measured 8.9 (Afanas'ev and Stesmans, 2000), and MgO's barriers on GaN are 2.3 eV for holes and 0.1 for electrons, against a measured 1.2 and 2.8 (Supardan and colleagues, 2019)."], "quench_ps": 13.8, "partly_crystallised": false, "strongest_bragg_peak_of_the_cations": 0.278, "barriers_ev": {"electrons": -0.271, "holes": 2.528}, "r2scan_gap_at_one_k_point_ev": 1.521, "largest_force_left_ev_angstrom": 0.172, "structure_from_learned_potential": {"lattice_angstrom": [[9.228, 5.328, 0.0], [-9.228, 5.328, 0.0], [0.0, 0.0, 49.328]], "sites_fractional": [["Si", 0.0049, 0.5083, 0.5556], ["Si", 0.1672, 0.835, 0.5561], ["Si", 0.0007, 0.9958, 0.5567], ["Si", 0.1609, 0.3307, 0.5571], ["Si", 0.3401, 0.6668, 0.557], ["Si", 0.3327, 0.1689, 0.5567], ["Si", 0.5004, 0.5025, 0.5563], ["Si", 0.6694, 0.8399, 0.5579], ["Si", 0.4931, 0.9969, 0.5567], ["Si", 0.6671, 0.3327, 0.5477], ["Si", 0.8259, 0.6626, 0.5567], ["Si", 0.8366, 0.1688, 0.5568], ["C", 0.173, 0.6707, 0.5431], ["C", 0.3321, 0.0029, 0.5429], ["C", 0.1658, 0.1664, 0.5436], ["C", 0.3313, 0.4966, 0.5435], ["C", 0.502, 0.836, 0.5434], ["C", 0.5003, 0.3348, 0.5428], ["C", 0.6651, 0.67, 0.5434], ["C", 0.8362, 0.0027, 0.5436], ["C", 0.6655, 0.1636, 0.5436], ["C", 0.8338, 0.5011, 0.5424], ["C", 0.9966, 0.8278, 0.5433], ["C", 0.9989, 0.3367, 0.5432], ["Si", 0.1686, 0.6676, 0.5049], ["Si", 0.3324, 0.9999, 0.5049], ["Si", 0.1661, 0.1663, 0.5052], ["Si", 0.3326, 0.4996, 0.5052], ["Si", 0.5, 0.8333, 0.5052], ["Si", 0.499, 0.3336, 0.5039], ["Si", 0.6664, 0.6683, 0.5051], ["Si", 0.834, 0.0002, 0.5052], ["Si", 0.6664, 0.1649, 0.5042], ["Si", 0.8342, 0.5012, 0.5038], ["Si", 0.9991, 0.8325, 0.505], ["Si", 0.0004, 0.3338, 0.505], ["C", 0.1667, 0.5, 0.4919], ["C", 0.3333, 0.8333, 0.4919], ["C", 0.1667, 1.0, 0.4919], ["C", 0.3333, 0.3333, 0.4919], ["C", 0.5, 0.6667, 0.4919], ["C", 0.5, 0.1667, 0.4919], ["C", 0.6667, 0.5, 0.4919], ["C", 0.8333, 0.8333, 0.4919], ["C", 0.6667, 1.0, 0.4919], ["C", 0.8333, 0.3333, 0.4919], ["C", 0.0, 0.6667, 0.4919], ["C", 0.0, 0.1667, 0.4919], ["Si", 0.1667, 0.5, 0.4535], ["Si", 0.3333, 0.8333, 0.4535], ["Si", 0.1667, 1.0, 0.4535], ["Si", 0.3333, 0.3333, 0.4535], ["Si", 0.5, 0.6667, 0.4535], ["Si", 0.5, 0.1667, 0.4535], ["Si", 0.6667, 0.5, 0.4535], ["Si", 0.8333, 0.8333, 0.4535], ["Si", 0.6667, 1.0, 0.4535], ["Si", 0.8333, 0.3333, 0.4535], ["Si", 0.0, 0.6667, 0.4535], ["Si", 0.0, 0.1667, 0.4535], ["C", 0.1667, 0.6667, 0.4407], ["C", 0.3333, 0.0, 0.4407], ["C", 0.1667, 0.1667, 0.4407], ["C", 0.3333, 0.5, 0.4407], ["C", 0.5, 0.8333, 0.4407], ["C", 0.5, 0.3333, 0.4407], ["C", 0.6667, 0.6667, 0.4407], ["C", 0.8333, 0.0, 0.4407], ["C", 0.6667, 0.1667, 0.4407], ["C", 0.8333, 0.5, 0.4407], ["C", 0.0, 0.8333, 0.4407], ["C", 0.0, 0.3333, 0.4407], ["Si", 0.1667, 0.6667, 0.4024], ["Si", 0.3333, 0.0, 0.4024], ["Si", 0.1667, 0.1667, 0.4024], ["Si", 0.3333, 0.5, 0.4024], ["Si", 0.5, 0.8333, 0.4024], ["Si", 0.5, 0.3333, 0.4024], ["Si", 0.6667, 0.6667, 0.4024], ["Si", 0.8333, 0.0, 0.4024], ["Si", 0.6667, 0.1667, 0.4024], ["Si", 0.8333, 0.5, 0.4024], ["Si", 0.0, 0.8333, 0.4024], ["Si", 0.0, 0.3333, 0.4024], ["C", 1.0, 0.5, 0.3898], ["C", 0.1667, 0.8333, 0.3898], ["C", 0.0, 0.0, 0.3898], ["C", 0.1667, 0.3333, 0.3898], ["C", 0.3333, 0.6667, 0.3898], ["C", 0.3333, 0.1667, 0.3898], ["C", 0.5, 0.5, 0.3898], ["C", 0.6667, 0.8333, 0.3898], ["C", 0.5, 1.0, 0.3898], ["C", 0.6667, 0.3333, 0.3898], ["C", 0.8333, 0.6667, 0.3898], ["C", 0.8333, 0.1667, 0.3898], ["Si", 1.0, 0.5, 0.3514], ["Si", 0.1667, 0.8333, 0.3514], ["Si", 0.0, 0.0, 0.3514], ["Si", 0.1667, 0.3333, 0.3514], ["Si", 0.3333, 0.6667, 0.3514], ["Si", 0.3333, 0.1667, 0.3514], ["Si", 0.5, 0.5, 0.3514], ["Si", 0.6667, 0.8333, 0.3514], ["Si", 0.5, 1.0, 0.3514], ["Si", 0.6667, 0.3333, 0.3514], ["Si", 0.8333, 0.6667, 0.3514], ["Si", 0.8333, 0.1667, 0.3514], ["C", 0.1667, 0.6667, 0.3386], ["C", 0.3333, 0.0, 0.3386], ["C", 0.1667, 0.1667, 0.3386], ["C", 0.3333, 0.5, 0.3386], ["C", 0.5, 0.8333, 0.3386], ["C", 0.5, 0.3333, 0.3386], ["C", 0.6667, 0.6667, 0.3386], ["C", 0.8333, 0.0, 0.3386], ["C", 0.6667, 0.1667, 0.3386], ["C", 0.8333, 0.5, 0.3386], ["C", 0.0, 0.8333, 0.3386], ["C", 0.0, 0.3333, 0.3386], ["H", 0.1667, 0.6667, 0.3169], ["H", 0.3333, 0.0, 0.3169], ["H", 0.1667, 0.1667, 0.3169], ["H", 0.3333, 0.5, 0.3169], ["H", 0.5, 0.8333, 0.3169], ["H", 0.5, 0.3333, 0.3169], ["H", 0.6667, 0.6667, 0.3169], ["H", 0.8333, 0.0, 0.3169], ["H", 0.6667, 0.1667, 0.3169], ["H", 0.8333, 0.5, 0.3169], ["H", 0.0, 0.8333, 0.3169], ["H", 0.0, 0.3333, 0.3169], ["Si", 0.0002, 0.502, 0.9988], ["Si", 0.1621, 0.8401, 0.999], ["Si", 0.0035, 0.005, 0.0019], ["Si", 0.1718, 0.3343, 0.9983], ["Si", 0.3381, 0.666, 0.0003], ["Si", 0.3418, 0.1691, 0.9994], ["Si", 0.4966, 0.4994, 0.9999], ["Si", 0.6698, 0.8345, 0.0018], ["Si", 0.4996, 0.999, 0.998], ["Si", 0.6688, 0.338, 0.9983], ["Si", 0.835, 0.6697, 0.999], ["Si", 0.8354, 0.1674, 0.0001], ["C", 0.1687, 0.6708, 0.0112], ["C", 0.3346, 0.9991, 0.0123], ["C", 0.1721, 0.1698, 0.0126], ["C", 0.3319, 0.499, 0.0134], ["C", 0.5027, 0.8351, 0.0127], ["C", 0.5041, 0.3369, 0.0128], ["C", 0.6671, 0.6664, 0.0124], ["C", 0.8347, 0.0026, 0.0137], ["C", 0.6675, 0.1682, 0.0112], ["C", 0.8352, 0.5032, 0.0121], ["C", 0.9973, 0.8351, 0.0134], ["C", 0.0025, 0.3345, 0.0115], ["Si", 0.167, 0.6676, 0.0502], ["Si", 0.3336, 0.9996, 0.0505], ["Si", 0.1682, 0.1678, 0.0508], ["Si", 0.3326, 0.4992, 0.0511], ["Si", 0.5001, 0.8339, 0.051], ["Si", 0.5009, 0.334, 0.0507], ["Si", 0.6668, 0.6661, 0.0509], ["Si", 0.8335, 0.0007, 0.0516], ["Si", 0.6665, 0.167, 0.0503], ["Si", 0.8335, 0.5006, 0.0505], ["Si", 0.9996, 0.8333, 0.0512], ["Si", 0.0007, 0.3337, 0.0504], ["C", 0.1667, 0.5, 0.0637], ["C", 0.3333, 0.8333, 0.0637], ["C", 0.1667, 1.0, 0.0637], ["C", 0.3333, 0.3333, 0.0637], ["C", 0.5, 0.6667, 0.0637], ["C", 0.5, 0.1667, 0.0637], ["C", 0.6667, 0.5, 0.0637], ["C", 0.8333, 0.8333, 0.0637], ["C", 0.6667, 1.0, 0.0637], ["C", 0.8333, 0.3333, 0.0637], ["C", 0.0, 0.6667, 0.0637], ["C", 0.0, 0.1667, 0.0637], ["Si", 0.1667, 0.5, 0.1021], ["Si", 0.3333, 0.8333, 0.1021], ["Si", 0.1667, 1.0, 0.1021], ["Si", 0.3333, 0.3333, 0.1021], ["Si", 0.5, 0.6667, 0.1021], ["Si", 0.5, 0.1667, 0.1021], ["Si", 0.6667, 0.5, 0.1021], ["Si", 0.8333, 0.8333, 0.1021], ["Si", 0.6667, 1.0, 0.1021], ["Si", 0.8333, 0.3333, 0.1021], ["Si", 0.0, 0.6667, 0.1021], ["Si", 0.0, 0.1667, 0.1021], ["C", 0.1667, 0.6667, 0.1149], ["C", 0.3333, 0.0, 0.1149], ["C", 0.1667, 0.1667, 0.1149], ["C", 0.3333, 0.5, 0.1149], ["C", 0.5, 0.8333, 0.1149], ["C", 0.5, 0.3333, 0.1149], ["C", 0.6667, 0.6667, 0.1149], ["C", 0.8333, 0.0, 0.1149], ["C", 0.6667, 0.1667, 0.1149], ["C", 0.8333, 0.5, 0.1149], ["C", 0.0, 0.8333, 0.1149], ["C", 0.0, 0.3333, 0.1149], ["Si", 0.1667, 0.6667, 0.1531], ["Si", 0.3333, 0.0, 0.1531], ["Si", 0.1667, 0.1667, 0.1531], ["Si", 0.3333, 0.5, 0.1531], ["Si", 0.5, 0.8333, 0.1531], ["Si", 0.5, 0.3333, 0.1531], ["Si", 0.6667, 0.6667, 0.1531], ["Si", 0.8333, 0.0, 0.1531], ["Si", 0.6667, 0.1667, 0.1531], ["Si", 0.8333, 0.5, 0.1531], ["Si", 0.0, 0.8333, 0.1531], ["Si", 0.0, 0.3333, 0.1531], ["C", 1.0, 0.5, 0.1658], ["C", 0.1667, 0.8333, 0.1658], ["C", 0.0, 0.0, 0.1658], ["C", 0.1667, 0.3333, 0.1658], ["C", 0.3333, 0.6667, 0.1658], ["C", 0.3333, 0.1667, 0.1658], ["C", 0.5, 0.5, 0.1658], ["C", 0.6667, 0.8333, 0.1658], ["C", 0.5, 1.0, 0.1658], ["C", 0.6667, 0.3333, 0.1658], ["C", 0.8333, 0.6667, 0.1658], ["C", 0.8333, 0.1667, 0.1658], ["Si", 1.0, 0.5, 0.2042], ["Si", 0.1667, 0.8333, 0.2042], ["Si", 0.0, 0.0, 0.2042], ["Si", 0.1667, 0.3333, 0.2042], ["Si", 0.3333, 0.6667, 0.2042], ["Si", 0.3333, 0.1667, 0.2042], ["Si", 0.5, 0.5, 0.2042], ["Si", 0.6667, 0.8333, 0.2042], ["Si", 0.5, 1.0, 0.2042], ["Si", 0.6667, 0.3333, 0.2042], ["Si", 0.8333, 0.6667, 0.2042], ["Si", 0.8333, 0.1667, 0.2042], ["C", 0.1667, 0.6667, 0.217], ["C", 0.3333, 0.0, 0.217], ["C", 0.1667, 0.1667, 0.217], ["C", 0.3333, 0.5, 0.217], ["C", 0.5, 0.8333, 0.217], ["C", 0.5, 0.3333, 0.217], ["C", 0.6667, 0.6667, 0.217], ["C", 0.8333, 0.0, 0.217], ["C", 0.6667, 0.1667, 0.217], ["C", 0.8333, 0.5, 0.217], ["C", 0.0, 0.8333, 0.217], ["C", 0.0, 0.3333, 0.217], ["H", 0.1667, 0.6667, 0.2387], ["H", 0.3333, 0.0, 0.2387], ["H", 0.1667, 0.1667, 0.2387], ["H", 0.3333, 0.5, 0.2387], ["H", 0.5, 0.8333, 0.2387], ["H", 0.5, 0.3333, 0.2387], ["H", 0.6667, 0.6667, 0.2387], ["H", 0.8333, 0.0, 0.2387], ["H", 0.6667, 0.1667, 0.2387], ["H", 0.8333, 0.5, 0.2387], ["H", 0.0, 0.8333, 0.2387], ["H", 0.0, 0.3333, 0.2387], ["Ca", 0.3475, 0.2018, 0.7355], ["O", 0.8048, 0.6345, 0.5891], ["O", 0.4876, 0.6249, 0.7447], ["O", 0.3456, 0.1877, 0.5895], ["O", 0.1499, 0.8778, 0.8213], ["Ca", 0.0965, 0.9773, 0.6775], ["Ca", 0.9811, 0.9342, 0.8275], ["O", 0.1351, 0.8443, 0.9665], ["O", 0.5827, 0.9434, 0.7265], ["O", 0.5049, 0.9911, 0.9649], ["O", 0.6741, 0.3447, 0.9654], ["O", 0.7992, 0.0637, 0.7623], ["Ca", 0.108, 0.6548, 0.8138], ["O", 0.8819, 0.5412, 0.791], ["O", 0.589, 0.2006, 0.6396], ["Ti", 0.8339, 0.987, 0.9478], ["Ca", 0.113, 0.3387, 0.6752], ["O", 0.317, 0.0556, 0.6969], ["O", 0.7731, 0.2196, 0.8272], ["O", 0.3911, 0.0201, 0.7485], ["O", 0.5271, 0.6434, 0.9189], ["O", 0.5924, 0.8829, 0.6561], ["Ti", 0.3553, 0.496, 0.9353], ["Ti", 0.7368, 0.8682, 0.6737], ["O", 0.7014, 0.2445, 0.7531], ["Ca", 0.9725, 0.0895, 0.6223], ["O", 0.866, 0.8715, 0.6488], ["Ti", 0.4752, 0.5469, 0.7122], ["O", 0.6881, 0.8472, 0.9677], ["O", 0.8346, 0.1724, 0.5897], ["O", 0.0037, 0.981, 0.5893], ["Ca", 0.0129, 0.3491, 0.9382], ["Ca", 0.7349, 0.4158, 0.7222], ["Ca", 0.2071, 0.6877, 0.6151], ["O", 0.1536, 0.8283, 0.6469], ["Ca", 0.7402, 0.0061, 0.8111], ["O", 0.7982, 0.9403, 0.8542], ["Ca", 0.5408, 0.6712, 0.6187], ["O", 0.8191, 0.6441, 0.9104], ["O", 0.0034, 0.1433, 0.8082], ["Ca", 0.5112, 0.822, 0.9385], ["O", 0.4845, 0.9998, 0.5895], ["Ca", 0.9698, 0.553, 0.8921], ["O", 0.2227, 0.7563, 0.71], ["O", 0.8566, 0.9967, 0.6989], ["Ca", 0.3194, 0.009, 0.7932], ["O", 0.8348, 0.6759, 0.9654], ["O", 0.1744, 0.1805, 0.6516], ["Ca", 0.8989, 0.3079, 0.7849], ["Ca", 0.4594, 0.2699, 0.672], ["Ca", 0.2011, 0.1372, 0.9397], ["O", 0.8598, 0.1946, 0.6484], ["Ca", 0.4609, 0.9572, 0.6894], ["O", 0.8459, 0.4669, 0.6461], ["Ca", 0.7696, 0.4208, 0.8294], ["O", 0.1329, 0.7739, 0.7635], ["O", 0.4845, 0.5028, 0.9674], ["O", 0.0003, 0.5024, 0.9658], ["O", 0.8789, 0.8294, 0.7839], ["Ca", 0.8065, 0.1609, 0.7166], ["O", 0.724, 0.9916, 0.9192], ["Ca", 0.0665, 0.6131, 0.6735], ["Ca", 0.7348, 0.8003, 0.8923], ["Ca", 0.6354, 0.4973, 0.9385], ["O", 0.3536, 0.6629, 0.9674], ["Ca", 0.9718, 0.7899, 0.6159], ["O", 0.634, 0.7073, 0.6955], ["Ti", 0.9275, 0.6996, 0.7693], ["O", 0.3482, 0.3462, 0.9194], ["O", 0.1726, 0.8431, 0.589], ["O", 0.1388, 0.3189, 0.59], ["Ca", 0.984, 0.371, 0.6152], ["O", 0.6424, 0.2133, 0.6922], ["O", 0.0079, 0.5334, 0.5879], ["O", 0.1795, 0.3335, 0.9648], ["O", 0.0951, 0.967, 0.73], ["O", 0.9242, 0.3823, 0.6943], ["Ti", 0.769, 0.2896, 0.6625], ["O", 0.8401, 0.1547, 0.9655], ["Ca", 0.3139, 0.3439, 0.6174], ["O", 0.1595, 0.5107, 0.6457], ["Ca", 0.187, 0.6906, 0.947], ["O", 0.3579, 0.1687, 0.9674], ["Ca", 0.2174, 0.3327, 0.801], ["O", 0.5253, 0.9673, 0.7903], ["O", 0.9974, 0.0138, 0.9687], ["Ca", 0.0186, 0.0556, 0.7667], ["Ti", 0.588, 0.0442, 0.7572], ["O", 0.3583, 0.6641, 0.5897], ["O", 0.5114, 0.4599, 0.6436], ["O", 0.9685, 0.5419, 0.849], ["O", 0.8455, 0.3084, 0.9047], ["Ca", 0.8349, 0.1676, 0.8682], ["Ca", 0.2554, 0.6055, 0.7442], ["O", 0.2819, 0.472, 0.7075], ["Ca", 0.7189, 0.8239, 0.7385], ["O", 0.8301, 0.6445, 0.7387], ["Ca", 0.3318, 0.0248, 0.6173], ["O", 0.9378, 0.9328, 0.9215], ["Ti", 0.9585, 0.7762, 0.9341], ["O", 0.6732, 0.8532, 0.5908], ["O", 0.5027, 0.4942, 0.5889], ["O", 0.2644, 0.1866, 0.7774], ["O", 0.1416, 0.4738, 0.7824], ["Ca", 0.6691, 0.1798, 0.9385], ["O", 0.0973, 0.7695, 0.9151], ["Ca", 0.6568, 0.4304, 0.6156], ["Ca", 0.6545, 0.0339, 0.6181], ["Ti", 0.2152, 0.892, 0.7314], ["O", 0.5138, 0.3969, 0.7129], ["O", 0.2121, 0.5294, 0.9201]]}, "structure_after_r2scan": {"lattice_angstrom": [[9.228, 5.328, 0.0], [-9.228, 5.328, 0.0], [0.0, 0.0, 49.328]], "sites_fractional": [["Si", 0.0032, 0.5059, 0.5555], ["Si", 0.1656, 0.8327, 0.5558], ["Si", 0.0003, 0.9943, 0.5565], ["Si", 0.1591, 0.3287, 0.5569], ["Si", 0.3391, 0.6651, 0.5569], ["Si", 0.332, 0.1675, 0.5564], ["Si", 0.4988, 0.5006, 0.5561], ["Si", 0.6685, 0.8383, 0.5577], ["Si", 0.4914, 0.995, 0.5563], ["Si", 0.6661, 0.331, 0.5473], ["Si", 0.8235, 0.6599, 0.5566], ["Si", 0.8345, 0.1663, 0.5565], ["C", 0.1717, 0.6687, 0.5432], ["C", 0.3306, 0.0011, 0.5429], ["C", 0.165, 0.1652, 0.5436], ["C", 0.3299, 0.495, 0.5436], ["C", 0.501, 0.8343, 0.5435], ["C", 0.4994, 0.3335, 0.5427], ["C", 0.6636, 0.6684, 0.5435], ["C", 0.8355, 0.0009, 0.5437], ["C", 0.664, 0.1619, 0.5435], ["C", 0.8329, 0.4995, 0.5423], ["C", 0.9952, 0.826, 0.5433], ["C", 0.9972, 0.3347, 0.5433], ["Si", 0.1685, 0.6672, 0.505], ["Si", 0.332, 0.9995, 0.5048], ["Si", 0.1659, 0.1659, 0.5052], ["Si", 0.3324, 0.4993, 0.5052], ["Si", 0.4998, 0.8329, 0.5052], ["Si", 0.499, 0.3334, 0.5037], ["Si", 0.6661, 0.6681, 0.5051], ["Si", 0.8341, 0.0, 0.5052], ["Si", 0.6662, 0.1648, 0.5039], ["Si", 0.8341, 0.5008, 0.5036], ["Si", 0.9987, 0.832, 0.505], ["Si", 0.0002, 0.3335, 0.5049], ["C", 0.1667, 0.5, 0.4919], ["C", 0.3333, 0.8333, 0.4919], ["C", 0.1667, 1.0, 0.4919], ["C", 0.3333, 0.3333, 0.4919], ["C", 0.5, 0.6667, 0.4919], ["C", 0.5, 0.1667, 0.4919], ["C", 0.6667, 0.5, 0.4919], ["C", 0.8333, 0.8333, 0.4919], ["C", 0.6667, 1.0, 0.4919], ["C", 0.8333, 0.3333, 0.4919], ["C", 0.0, 0.6667, 0.4919], ["C", 0.0, 0.1667, 0.4919], ["Si", 0.1667, 0.5, 0.4535], ["Si", 0.3333, 0.8333, 0.4535], ["Si", 0.1667, 1.0, 0.4535], ["Si", 0.3333, 0.3333, 0.4535], ["Si", 0.5, 0.6667, 0.4535], ["Si", 0.5, 0.1667, 0.4535], ["Si", 0.6667, 0.5, 0.4535], ["Si", 0.8333, 0.8333, 0.4535], ["Si", 0.6667, 1.0, 0.4535], ["Si", 0.8333, 0.3333, 0.4535], ["Si", 0.0, 0.6667, 0.4535], ["Si", 0.0, 0.1667, 0.4535], ["C", 0.1667, 0.6667, 0.4407], ["C", 0.3333, 0.0, 0.4407], ["C", 0.1667, 0.1667, 0.4407], ["C", 0.3333, 0.5, 0.4407], ["C", 0.5, 0.8333, 0.4407], ["C", 0.5, 0.3333, 0.4407], ["C", 0.6667, 0.6667, 0.4407], ["C", 0.8333, 0.0, 0.4407], ["C", 0.6667, 0.1667, 0.4407], ["C", 0.8333, 0.5, 0.4407], ["C", 0.0, 0.8333, 0.4407], ["C", 0.0, 0.3333, 0.4407], ["Si", 0.1667, 0.6667, 0.4024], ["Si", 0.3333, 0.0, 0.4024], ["Si", 0.1667, 0.1667, 0.4024], ["Si", 0.3333, 0.5, 0.4024], ["Si", 0.5, 0.8333, 0.4024], ["Si", 0.5, 0.3333, 0.4024], ["Si", 0.6667, 0.6667, 0.4024], ["Si", 0.8333, 0.0, 0.4024], ["Si", 0.6667, 0.1667, 0.4024], ["Si", 0.8333, 0.5, 0.4024], ["Si", 0.0, 0.8333, 0.4024], ["Si", 0.0, 0.3333, 0.4024], ["C", 1.0, 0.5, 0.3898], ["C", 0.1667, 0.8333, 0.3898], ["C", 0.0, 0.0, 0.3898], ["C", 0.1667, 0.3333, 0.3898], ["C", 0.3333, 0.6667, 0.3898], ["C", 0.3333, 0.1667, 0.3898], ["C", 0.5, 0.5, 0.3898], ["C", 0.6667, 0.8333, 0.3898], ["C", 0.5, 1.0, 0.3898], ["C", 0.6667, 0.3333, 0.3898], ["C", 0.8333, 0.6667, 0.3898], ["C", 0.8333, 0.1667, 0.3898], ["Si", 1.0, 0.5, 0.3514], ["Si", 0.1667, 0.8333, 0.3514], ["Si", 0.0, 0.0, 0.3514], ["Si", 0.1667, 0.3333, 0.3514], ["Si", 0.3333, 0.6667, 0.3514], ["Si", 0.3333, 0.1667, 0.3514], ["Si", 0.5, 0.5, 0.3514], ["Si", 0.6667, 0.8333, 0.3514], ["Si", 0.5, 1.0, 0.3514], ["Si", 0.6667, 0.3333, 0.3514], ["Si", 0.8333, 0.6667, 0.3514], ["Si", 0.8333, 0.1667, 0.3514], ["C", 0.1667, 0.6667, 0.3386], ["C", 0.3333, 0.0, 0.3386], ["C", 0.1667, 0.1667, 0.3386], ["C", 0.3333, 0.5, 0.3386], ["C", 0.5, 0.8333, 0.3386], ["C", 0.5, 0.3333, 0.3386], ["C", 0.6667, 0.6667, 0.3386], ["C", 0.8333, 0.0, 0.3386], ["C", 0.6667, 0.1667, 0.3386], ["C", 0.8333, 0.5, 0.3386], ["C", 0.0, 0.8333, 0.3386], ["C", 0.0, 0.3333, 0.3386], ["H", 0.1667, 0.6667, 0.3169], ["H", 0.3333, 0.0, 0.3169], ["H", 0.1667, 0.1667, 0.3169], ["H", 0.3333, 0.5, 0.3169], ["H", 0.5, 0.8333, 0.3169], ["H", 0.5, 0.3333, 0.3169], ["H", 0.6667, 0.6667, 0.3169], ["H", 0.8333, 0.0, 0.3169], ["H", 0.6667, 0.1667, 0.3169], ["H", 0.8333, 0.5, 0.3169], ["H", 0.0, 0.8333, 0.3169], ["H", 0.0, 0.3333, 0.3169], ["Si", 0.9991, 0.5009, 0.999], ["Si", 0.1613, 0.8398, 0.9992], ["Si", 0.0021, 0.0037, 0.0022], ["Si", 0.1708, 0.3331, 0.9987], ["Si", 0.338, 0.6648, 0.0004], ["Si", 0.3417, 0.1681, 0.9994], ["Si", 0.4954, 0.4979, 0.0001], ["Si", 0.6687, 0.833, 0.0019], ["Si", 0.4981, 0.997, 0.9982], ["Si", 0.6681, 0.3369, 0.9988], ["Si", 0.8344, 0.6683, 0.9994], ["Si", 0.834, 0.1658, 0.0004], ["C", 0.1684, 0.6701, 0.0109], ["C", 0.3339, 0.9983, 0.0123], ["C", 0.1715, 0.1686, 0.0125], ["C", 0.3314, 0.498, 0.0134], ["C", 0.5021, 0.8339, 0.0127], ["C", 0.5033, 0.336, 0.0129], ["C", 0.6663, 0.6652, 0.0123], ["C", 0.8336, 0.0013, 0.0137], ["C", 0.6664, 0.1667, 0.0111], ["C", 0.8348, 0.5022, 0.0122], ["C", 0.9967, 0.8344, 0.0134], ["C", 0.0015, 0.3334, 0.0114], ["Si", 0.167, 0.6676, 0.0502], ["Si", 0.3335, 0.9993, 0.0506], ["Si", 0.1682, 0.1675, 0.0508], ["Si", 0.3325, 0.4989, 0.0512], ["Si", 0.5001, 0.8336, 0.051], ["Si", 0.5007, 0.3338, 0.0508], ["Si", 0.6665, 0.6658, 0.0509], ["Si", 0.8332, 0.0004, 0.0517], ["Si", 0.6662, 0.1666, 0.0504], ["Si", 0.8333, 0.5004, 0.0506], ["Si", 0.9994, 0.8331, 0.0513], ["Si", 0.0004, 0.3334, 0.0505], ["C", 0.1667, 0.5, 0.0637], ["C", 0.3333, 0.8333, 0.0637], ["C", 0.1667, 1.0, 0.0637], ["C", 0.3333, 0.3333, 0.0637], ["C", 0.5, 0.6667, 0.0637], ["C", 0.5, 0.1667, 0.0637], ["C", 0.6667, 0.5, 0.0637], ["C", 0.8333, 0.8333, 0.0637], ["C", 0.6667, 1.0, 0.0637], ["C", 0.8333, 0.3333, 0.0637], ["C", 0.0, 0.6667, 0.0637], ["C", 0.0, 0.1667, 0.0637], ["Si", 0.1667, 0.5, 0.1021], ["Si", 0.3333, 0.8333, 0.1021], ["Si", 0.1667, 1.0, 0.1021], ["Si", 0.3333, 0.3333, 0.1021], ["Si", 0.5, 0.6667, 0.1021], ["Si", 0.5, 0.1667, 0.1021], ["Si", 0.6667, 0.5, 0.1021], ["Si", 0.8333, 0.8333, 0.1021], ["Si", 0.6667, 1.0, 0.1021], ["Si", 0.8333, 0.3333, 0.1021], ["Si", 0.0, 0.6667, 0.1021], ["Si", 0.0, 0.1667, 0.1021], ["C", 0.1667, 0.6667, 0.1149], ["C", 0.3333, 0.0, 0.1149], ["C", 0.1667, 0.1667, 0.1149], ["C", 0.3333, 0.5, 0.1149], ["C", 0.5, 0.8333, 0.1149], ["C", 0.5, 0.3333, 0.1149], ["C", 0.6667, 0.6667, 0.1149], ["C", 0.8333, 0.0, 0.1149], ["C", 0.6667, 0.1667, 0.1149], ["C", 0.8333, 0.5, 0.1149], ["C", 0.0, 0.8333, 0.1149], ["C", 0.0, 0.3333, 0.1149], ["Si", 0.1667, 0.6667, 0.1531], ["Si", 0.3333, 0.0, 0.1531], ["Si", 0.1667, 0.1667, 0.1531], ["Si", 0.3333, 0.5, 0.1531], ["Si", 0.5, 0.8333, 0.1531], ["Si", 0.5, 0.3333, 0.1531], ["Si", 0.6667, 0.6667, 0.1531], ["Si", 0.8333, 0.0, 0.1531], ["Si", 0.6667, 0.1667, 0.1531], ["Si", 0.8333, 0.5, 0.1531], ["Si", 0.0, 0.8333, 0.1531], ["Si", 0.0, 0.3333, 0.1531], ["C", 1.0, 0.5, 0.1658], ["C", 0.1667, 0.8333, 0.1658], ["C", 0.0, 0.0, 0.1658], ["C", 0.1667, 0.3333, 0.1658], ["C", 0.3333, 0.6667, 0.1658], ["C", 0.3333, 0.1667, 0.1658], ["C", 0.5, 0.5, 0.1658], ["C", 0.6667, 0.8333, 0.1658], ["C", 0.5, 1.0, 0.1658], ["C", 0.6667, 0.3333, 0.1658], ["C", 0.8333, 0.6667, 0.1658], ["C", 0.8333, 0.1667, 0.1658], ["Si", 1.0, 0.5, 0.2042], ["Si", 0.1667, 0.8333, 0.2042], ["Si", 0.0, 0.0, 0.2042], ["Si", 0.1667, 0.3333, 0.2042], ["Si", 0.3333, 0.6667, 0.2042], ["Si", 0.3333, 0.1667, 0.2042], ["Si", 0.5, 0.5, 0.2042], ["Si", 0.6667, 0.8333, 0.2042], ["Si", 0.5, 1.0, 0.2042], ["Si", 0.6667, 0.3333, 0.2042], ["Si", 0.8333, 0.6667, 0.2042], ["Si", 0.8333, 0.1667, 0.2042], ["C", 0.1667, 0.6667, 0.217], ["C", 0.3333, 0.0, 0.217], ["C", 0.1667, 0.1667, 0.217], ["C", 0.3333, 0.5, 0.217], ["C", 0.5, 0.8333, 0.217], ["C", 0.5, 0.3333, 0.217], ["C", 0.6667, 0.6667, 0.217], ["C", 0.8333, 0.0, 0.217], ["C", 0.6667, 0.1667, 0.217], ["C", 0.8333, 0.5, 0.217], ["C", 0.0, 0.8333, 0.217], ["C", 0.0, 0.3333, 0.217], ["H", 0.1667, 0.6667, 0.2387], ["H", 0.3333, 0.0, 0.2387], ["H", 0.1667, 0.1667, 0.2387], ["H", 0.3333, 0.5, 0.2387], ["H", 0.5, 0.8333, 0.2387], ["H", 0.5, 0.3333, 0.2387], ["H", 0.6667, 0.6667, 0.2387], ["H", 0.8333, 0.0, 0.2387], ["H", 0.6667, 0.1667, 0.2387], ["H", 0.8333, 0.5, 0.2387], ["H", 0.0, 0.8333, 0.2387], ["H", 0.0, 0.3333, 0.2387], ["Ca", 0.3346, 0.1853, 0.7354], ["O", 0.8003, 0.6293, 0.589], ["O", 0.4744, 0.6106, 0.7441], ["O", 0.3456, 0.1859, 0.5893], ["O", 0.1405, 0.8654, 0.8209], ["Ca", 0.088, 0.9667, 0.6769], ["Ca", 0.9705, 0.9187, 0.8284], ["O", 0.1343, 0.845, 0.9664], ["O", 0.5687, 0.9291, 0.7265], ["O", 0.5018, 0.9862, 0.965], ["O", 0.6742, 0.3435, 0.9658], ["O", 0.7838, 0.0461, 0.7626], ["Ca", 0.1009, 0.644, 0.8141], ["O", 0.8701, 0.5248, 0.7926], ["O", 0.5819, 0.1938, 0.6393], ["Ti", 0.8326, 0.9847, 0.9481], ["Ca", 0.1017, 0.3273, 0.6743], ["O", 0.3051, 0.0427, 0.6972], ["O", 0.7665, 0.2071, 0.829], ["O", 0.3768, 0.0029, 0.7489], ["O", 0.5239, 0.6376, 0.9187], ["O", 0.5837, 0.8738, 0.656], ["Ti", 0.3514, 0.4909, 0.9356], ["Ti", 0.7243, 0.8525, 0.6732], ["O", 0.6893, 0.2286, 0.7528], ["Ca", 0.96, 0.0787, 0.6214], ["O", 0.8539, 0.8585, 0.6483], ["Ti", 0.4622, 0.5298, 0.7119], ["O", 0.6861, 0.8446, 0.9675], ["O", 0.8289, 0.1674, 0.5896], ["O", 0.0044, 0.9785, 0.5892], ["Ca", 0.0101, 0.3467, 0.9391], ["Ca", 0.724, 0.4006, 0.722], ["Ca", 0.202, 0.6808, 0.6146], ["O", 0.1475, 0.8206, 0.6471], ["Ca", 0.7296, 0.9937, 0.8126], ["O", 0.787, 0.9248, 0.8544], ["Ca", 0.5394, 0.6671, 0.6177], ["O", 0.8189, 0.6401, 0.9106], ["O", 0.9899, 0.1244, 0.8081], ["Ca", 0.5102, 0.8182, 0.9387], ["O", 0.482, 0.9972, 0.5892], ["Ca", 0.9717, 0.5479, 0.8931], ["O", 0.2107, 0.7407, 0.7102], ["O", 0.8408, 0.9796, 0.6989], ["Ca", 0.3109, 0.999, 0.7936], ["O", 0.8342, 0.674, 0.9656], ["O", 0.1632, 0.17, 0.6509], ["Ca", 0.8827, 0.2925, 0.7853], ["Ca", 0.4514, 0.2584, 0.6717], ["Ca", 0.1974, 0.1348, 0.9412], ["O", 0.852, 0.1868, 0.6482], ["Ca", 0.4469, 0.9435, 0.6893], ["O", 0.8372, 0.4578, 0.6461], ["Ca", 0.767, 0.4095, 0.8322], ["O", 0.1174, 0.7539, 0.7636], ["O", 0.4821, 0.498, 0.9673], ["O", 0.9995, 0.5015, 0.9659], ["O", 0.8682, 0.8125, 0.7848], ["Ca", 0.7921, 0.1458, 0.7158], ["O", 0.7232, 0.9872, 0.9185], ["Ca", 0.0554, 0.6026, 0.6732], ["Ca", 0.7337, 0.793, 0.8938], ["Ca", 0.6375, 0.4964, 0.9397], ["O", 0.3539, 0.6603, 0.9675], ["Ca", 0.9683, 0.7846, 0.6151], ["O", 0.6198, 0.69, 0.6949], ["Ti", 0.9139, 0.6811, 0.7702], ["O", 0.3383, 0.34, 0.9185], ["O", 0.1696, 0.8381, 0.5889], ["O", 0.1352, 0.3161, 0.5899], ["Ca", 0.9773, 0.3636, 0.6146], ["O", 0.631, 0.2002, 0.6919], ["O", 0.0044, 0.5285, 0.588], ["O", 0.1781, 0.332, 0.965], ["O", 0.083, 0.9523, 0.7304], ["O", 0.9136, 0.3708, 0.6944], ["Ti", 0.7594, 0.2801, 0.6622], ["O", 0.8375, 0.1516, 0.9654], ["Ca", 0.3081, 0.3364, 0.6167], ["O", 0.1503, 0.503, 0.6457], ["Ca", 0.1876, 0.6905, 0.9481], ["O", 0.3594, 0.1687, 0.9674], ["Ca", 0.2001, 0.3144, 0.8014], ["O", 0.5156, 0.957, 0.7911], ["O", 0.9947, 0.0118, 0.9688], ["Ca", 0.0035, 0.0371, 0.7669], ["Ti", 0.5786, 0.0289, 0.7576], ["O", 0.3566, 0.662, 0.5898], ["O", 0.5034, 0.4496, 0.644], ["O", 0.9689, 0.5358, 0.8496], ["O", 0.8403, 0.3029, 0.9051], ["Ca", 0.8168, 0.1465, 0.8717], ["Ca", 0.2397, 0.5843, 0.7435], ["O", 0.2679, 0.4499, 0.7075], ["Ca", 0.7036, 0.8091, 0.7379], ["O", 0.8157, 0.6253, 0.7397], ["Ca", 0.3271, 0.0198, 0.6163], ["O", 0.9371, 0.9284, 0.9217], ["Ti", 0.9591, 0.7725, 0.9345], ["O", 0.6734, 0.8514, 0.5908], ["O", 0.4988, 0.4897, 0.5888], ["O", 0.2521, 0.1731, 0.7776], ["O", 0.126, 0.4524, 0.7815], ["Ca", 0.6652, 0.176, 0.9398], ["O", 0.0968, 0.764, 0.9153], ["Ca", 0.6492, 0.4237, 0.6153], ["Ca", 0.6476, 0.0269, 0.6177], ["Ti", 0.2014, 0.8749, 0.7318], ["O", 0.5027, 0.3815, 0.7134], ["O", 0.2093, 0.5271, 0.9205]]}, "definitions": "The barrier for holes is the channel's valence edge less the insulator's, and that for electrons is the insulator's conduction edge less the channel's. By our own rule, the glass's valence edge passes over one filled level for every 20 anions, which in oxides usually puts it 0.2 to 0.7 eV under the highest, and with nitrogen can put it further. Its conduction edge passes over up to as many empty levels that are spread over fewer than ten atoms.", "run_times": ["r²SCAN and HSE06 on the channel's crystal (8 atoms): 8 s on 16 vCPUs (Intel Xeon).", "melt, quench and vibrations of the glass with PET-MAD, 6 runs (110 atoms): 1,774 to 5,575 s each on 4 vCPUs (AMD EPYC).", "r²SCAN relaxation of the glass in the DFT code, 6 runs (110 atoms): 183 to 879 s each on 16 vCPUs (Intel Xeon).", "levels of the glass in the DFT code, once with HSE06 and twice with dielectric-dependent PBE0, 6 runs (110 atoms): 366 to 695 s each on 16 vCPUs (AMD EPYC, Intel Xeon).", "melt and quench of the insulator on the channel with PET-MAD, 10 runs (279 atoms): 782 to 3,190 s each on 16 vCPUs (AMD EPYC, Intel Xeon).", "r²SCAN relaxation of the stack in the DFT code, 10 runs (375 atoms): 190 to 573 s each on 16 vCPUs (AMD EPYC, Intel Xeon)."]}